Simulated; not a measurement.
{"formula": "Y5SbTe5", "space_group": "C2/m", "property": "surface energy and work function", "of": {"face": "(0 0 1)", "termination": "half a plane of Te, with YTe at 1.36 Å beneath it as cut"}, "method": {"name": "r²SCAN+rVV10 on a slab", "program": "dft", "known_error": "In our r²SCAN tests, work functions were 0.2 eV too low on average and up to 0.7 (37 faces of 16 crystals), and five elements' mean surface energies within 21% of measurement; compounds' are untested."}, "notes": ["The surface stress is rough: in our test on one face of a metal, it went from 0.8 to 1.9 N/m with the mesh and the thickness.", "The cut leaves half of one plane on each side, and a face that ends in a whole plane can have very different values.", "The cut breaks 9.5 Y–Te (3.02 to 3.08 Å) bonds per nm², for the two new faces together.", "The slab is bare and stoichiometric. A learned potential (PET-OMat) chose its cut and starting positions, from which r²SCAN+rVV10 relaxed it. A reconstruction may have been missed, and no other thickness was tried.", "The values leave out spin–orbit coupling."], "structure": {"cell": {"a": 13.679, "b": 6.145, "c": 8.643, "beta": 108.38}, "sites": [["Y", "2a", 0, 0, 0], ["Y", "4i", 0.3368, 0, 0.1689], ["Y", "4i", 0.3374, 0, 0.6684], ["Sb", "2b", 0, 0.5, 0], ["Te", "2d", 0, 0.5, 0.5], ["Te", "4i", 0.1648, 0, 0.3372], ["Te", "4i", 0.1658, 0, 0.8289]], "relaxed_in": "r²SCAN+rVV10", "starting_structure": "a calculated one from the Alexandria database", "slab": {"atoms": 44, "thickness_A": 16.4, "surface_cell": {"a": 7.5, "b": 11.48, "gamma": 102.4}}}, "values": {"surface_energy_J_per_m2": 0.74, "work_function_eV": 3.94, "tensile_surface_stress_averaged_over_directions_N_per_m": 0.4, "outer_atoms_move_out_from_slab_middle_A": {"Te": 0.06}}, "ground_state": {"method": "r²SCAN+rVV10", "program": "dft", "energy_above_hull_meV_per_atom": 0, "magnetic_order": "none"}, "notes_on_the_results": {"notes": ["Another cut of this face gives 0.78 J/m², as the mean of its two sides."]}, "run_times": {"this_property": ["The learned potential PET-OMat, first guess at the structure, which DFT may not use (11 atoms): 8 s on 4 vCPUs (AMD EPYC).", "The learned potential PET-OMat, screening and relaxations of candidate slabs, 3 runs (at most 112 atoms): from 38 s (1 face) to 3.1 min (15 faces) on 16 vCPUs (AMD EPYC), summing to 4.4 min.", "r²SCAN+rVV10 relaxation in a fixed cell, 4 runs (cell with vacuum): from 42 s (44 atoms, 15 k-points, 4 steps) to 1.7 min (44 atoms, 20 k-points, 4 steps) on 16 vCPUs, summing to 4.2 min.", "r²SCAN+rVV10 single point, 8 runs: from 19 s (11 atoms, 648 k-points) to 1.7 min (44 atoms, 40 k-points, cell with vacuum) on 16 vCPUs, summing to 6.7 min.", "Together these used 4.1 vCPU-hours.", "These runs were for 4 cuts of its faces together."]}}